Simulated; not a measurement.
{"formula": "TaNS", "space_group": "R-3m", "property": "electric field gradients and quadrupole couplings", "method": {"name": "r²SCAN+rVV10", "program": "dft", "known_error": "In our tests on 74 crystals, 83 quadrupole couplings of various elements lay typically 10% from the measured ones, and within 25% four times in five, though small ones can be far off."}, "notes": ["The gradients are for atoms at rest. Vzz is the tensor's principal value of largest size. A coupling is the size of eQVzz/h, for the isotope's tabulated quadrupole moment Q (Stone, IAEA, INDC(NDS)-0833, 2021).", "Spin–orbit coupling is left out, which can move the gradients at and beside Ta. In our tests it moved some heavy elements' by next to nothing, and Bi's in Bi₂Se₃ by over half."], "caution": "The crystal's structure or ground state is in some doubt; see the notes after the results.", "values": {"sites": {"Ta": {"Vzz_1e21_V_per_m2": -1.75, "asymmetry": 0.0, "isotope": "181Ta", "quadrupole_coupling_size_MHz": 134, "highest_NQR_line_MHz": 28.7}, "N": {"Vzz_1e21_V_per_m2": -0.73, "asymmetry": 0.0, "Vzz_axis": "along c (towards a neighbouring Ta)", "isotope": "14N", "quadrupole_coupling_size_MHz": 0.361, "highest_NQR_line_MHz": 0.27}, "S": {"Vzz_1e21_V_per_m2": -2.79, "asymmetry": 0.0, "isotope": "33S", "quadrupole_coupling_size_MHz": 4.68, "highest_NQR_line_MHz": 2.34}}}, "structure": {"cell": {"a": 3.433, "c": 27.318}, "sites": [["Ta", "6c", 0, 0, 0.217], ["N", "6c", 0, 0, 0.1384], ["S", "6c", 0, 0, 0.391]], "relaxed_in": "r²SCAN+rVV10", "starting_structure": "a calculated one from the Alexandria database"}, "ground_state": {"method": "r²SCAN+rVV10", "program": "dft", "energy_above_hull_meV_per_atom": 0, "magnetic_order": "none"}, "notes_on_the_results": {"notes": ["By Löwdin's projections, N's p orbital along the axis of Vzz holds 1.41 electrons, and the two across it 1.41 each on average. These counts move charge from anions to cations, so they compare only between sites with like neighbours, and to about 0.03 electron. In our tests an imbalance of under 0.2 electron followed the gradient poorly.", "The remaining notes are on the crystal's structure and ground state.", "The crystal's relaxation moved far from the starting structure.", "At its size, the gap in r²SCAN+rVV10 is typically 20 to 40% too narrow, by our tests, and can be under half the real one."]}, "run_times": {"this_property": ["r²SCAN+rVV10 single point with electric field gradients (6 atoms, 432 k-points): 9 s on 4 vCPUs (AMD EPYC).", "r²SCAN+rVV10 single point (6 atoms, 432 k-points): 8 s on 4 vCPUs (AMD EPYC).", "Together these used 68 vCPU-seconds."]}}